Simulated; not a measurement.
{"formula": "Cu6TaVTe8", "space_group": "P-4m2", "property": "large polarons", "method": {"name": "r²SCAN+rVV10, by Fröhlich's model and Feynman's solution of it, from the band masses, the Born charges and the vibrations at Γ, with the response to a field in r²SCAN", "program": "dft", "known_error": "In our tests on six simple semiconductors and halides, the electrons' coupling lay within 20% of the value that follows from measurements in five (listed by Devreese, arXiv:cond-mat/0004497) and was half of it in CuCl (whose measured phonon we took from memory), and holes, edges of d or f bands and compounds of Pb, Bi or Po weren't tested."}, "notes": ["Spin–orbit coupling is left out. Where an edge is made of the levels of Ta or Te, other than s levels, it can change that carrier's mass severalfold, and the other values change with the mass.", "Masses are in electron masses, at the polar phonons' energy from each band edge, and α is the Fröhlich coupling. The model leaves out short-range forces, which can trap a carrier whatever its α.", "The remaining notes are on the crystal's structure and ground state.", "r²SCAN+rVV10 puts Cu's and Ag's filled d levels too high, so such a compound's gap is typically 0.6 to 1.1 eV too narrow, and can close."], "caution": "Some of these results are doubtful; see the notes after them.", "values": {"electron_frohlich_coupling": 0.176, "electron_polaron_binding_meV": 2.6, "electron_polaron_mass_m_e": 1.3, "hole_frohlich_coupling": 0.109, "hole_polaron_binding_meV": 1.6, "hole_polaron_mass_m_e": 0.52, "mean_longitudinal_polar_phonon_meV": 15}, "structure": {"cell": {"a": 8.306, "c": 5.872}, "sites": [["Cu", "1a", 0, 0, 0], ["Cu", "1b", 0.5, 0.5, 0], ["Cu", "4i", 0.2504, 0.2504, 0.5], ["Ta", "1c", 0.5, 0.5, 0.5], ["V", "1d", 0, 0, 0.5], ["Te", "4j", 0.2516, 0, 0.2486], ["Te", "4k", 0.239, 0.5, 0.2387]], "relaxed_in": "r²SCAN+rVV10", "starting_structure": "a guess, made by putting other elements into another crystal's structure, and relaxing or resizing it with learned potentials"}, "ground_state": {"method": "r²SCAN+rVV10", "program": "dft", "energy_above_hull_meV_per_atom": 0, "magnetic_order": "none"}, "notes_on_the_results": {"notes": ["ε∞ is 9.77 and ε₀ is 10.3, and 1/ε∞ − 1/ε₀, as a mean over directions, is 0.00514. The longitudinal polar modes that screen most lie between 12 and 28 meV.", "Electrons: the conductivity mass is 1.3, and α uses ⟨√m⟩² = 1.3. Summed over the polar modes, α is 0.18, and with a mean phonon of 15 meV the length √(ħ/2mω) is 14.3 Å. The polaron is bound by 2.6 meV, and its mass is 1.3. Another valley, 0.13 eV further from the gap, is left out.", "Holes: the conductivity mass is 0.51, and α uses ⟨√m⟩² = 0.48, over 3 bands. Summed over the polar modes, α is 0.11, and with a mean phonon of 15 meV the length √(ħ/2mω) is 23.1 Å. The polaron is bound by 1.6 meV, and its mass is 0.52. By direction and band, the masses run from about 0.30 to 1.5 or more, so one mass stands for them only roughly.", "With so narrow a calculated gap, ε∞ and a light band's mass can be far off, and the polarons' values with them."]}, "run_times": {"this_property": ["r²SCAN+rVV10 finite-difference Γ-point phonons with their ground state (16 atoms, 54 k-points): 94 s on 16 vCPUs (AMD EPYC).", "r²SCAN DFPT permittivity and Born charges with their ground state (16 atoms, 54 k-points, further k-points of its own for the field's response): 79 s on 16 vCPUs (Intel Xeon).", "r²SCAN+rVV10 single point with band energies, 2 runs (16 atoms, 54 k-points, bands at 49 k-points): 18 to 33 s each on 16 vCPUs.", "r²SCAN+rVV10 single point with band energies, 5 runs (16 atoms, 54 k-points): from 12 s (bands at 3 k-points) to 15 s (bands at 7 k-points) on 4 vCPUs (AMD EPYC), summing to 66 s.", "Together these used 64 vCPU-minutes."]}}